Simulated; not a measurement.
{"formula": "Cu4O3", "space_group": "I4_1/amd", "property": "pair of antisites", "of": {"defect": "Cu and O on each other's sites", "ends_as": "another defect, in which an exchanged atom lies far from the site that it was given", "charge": 0}, "method": {"name": "r²SCAN supercell, relaxed in a fixed cell", "program": "dft", "known_error": "It wasn't checked against measurement; in seven tests a larger cell changed it by up to 0.34 eV, and may change it by more where the two atoms aren't neighbours or leave their sites."}, "notes": ["Two nearby atoms of unlike elements, from among Cu and O, were exchanged in an antiferromagnetic supercell of 112 atoms that repeats every 11.6 Å, and all atoms were relaxed in the fixed cell.", "Only the neutral defect was calculated, though in a crystal with a gap a charged one may cost less.", "An element's sites are numbered in the order in which the structure lists them.", "The remaining notes are on the crystal's structure and ground state.", "r²SCAN binds monovalent Cu in oxides too weakly against divalent Cu and the metal, by about 0.1 eV for each Cu atom in our test against measurement. So it makes Cu₂O unstable against CuO and Cu, though the real one is stable.", "r²SCAN can choose the wrong magnetic order, or give one to a crystal that really has none."], "caution": "The crystal's structure or ground state is in some doubt; see the notes after the results.", "values": {"energy_to_exchange_two_nearby_atoms_eV": 4.81}, "structure": {"origin_choice": 2, "cell": {"a": 5.799, "c": 9.846}, "sites": [["Cu", "8c", 0, 0, 0], ["Cu", "8d", 0, 0, 0.5], ["O", "4a", 0, 0.75, 0.125], ["O", "8e", 0, 0.25, 0.1366]], "relaxed_in": "r²SCAN", "starting_structure": "a measured one from the Crystallography Open Database"}, "ground_state": {"method": "r²SCAN", "program": "dft", "energy_above_hull_meV_per_atom": 13, "magnetic_order": "antiferromagnetic"}, "notes_on_the_results": {"notes": ["The cheapest pair that stays exchanged is Cu2–O1 (3.47 Å), whose exchange takes 4.81 eV.", "The exchanged Cu ends 1.5 Å from the site that it was given, so the energy is that of what the swap turns into, and not of a plain pair of antisites. The distances that shorten by 0.4 Å or more, to under 3.6 Å, are 2 Cu–O from 2.91 to 1.87 Å, 1 Cu–Cu from 3.21 to 2.52 Å, 1 Cu–O from 2.56 to 1.92 Å, 1 Cu–O from 3.43 to 1.98 Å, 1 Cu–Cu from 3.48 to 2.69 Å, 1 Cu–Cu from 3.22 to 2.75 Å and 18 more, which may include new bonds. Besides, 2 Cu move by 1.5 to 2.0 Å.", "It has a net moment of 2.00 μB. The crystal's gap in r²SCAN is 0.60 eV, and the swap leaves 2.0 empty states in it, about 0.3 eV above the valence band.", "A learned potential (PET-OMat) gave DFT its first guesses. It also pushed the atoms around this pair to look for other minima, and the lowest that it reached in that way led DFT to the form that counts. Also relaxed: Cu2–O2 (3.84 Å) from a pushed guess, 0.14 eV higher; Cu2–O1 (3.96 Å), 1.00 eV higher; Cu2–O2 (3.88 Å), 1.16 eV higher; Cu1–O2 (3.44 Å), 1.30 eV higher. The calculation didn't finish for Cu1–O2 (1.98 Å) and Cu1–O2 (1.97 Å), which might be lower. Cu2–O2 (1.83 Å), another Cu2–O2 (1.83 Å), Cu1–O1 (1.90 Å), another Cu1–O1 (1.90 Å), Cu2–O2 (3.53 Å), Cu2–O2 (3.51 Å) and Cu1–O2 (3.41 Å) don't count, since on relaxing one of the two atoms goes back to its own site, or to another site of its element, or a like atom takes the site that it left. Further pairs were relaxed only with that potential, which puts Cu1–O1 (4.53 Å) and Cu1–O1 (4.51 Å) higher, though it can misrank them, but can't rule out Cu2–O1 (3.48 Å), Cu2–O1 (3.45 Å), another Cu2–O1 (3.47 Å) and 6 more.", "The remaining notes are on the crystal's structure and ground state.", "In its magnetic order, a distortion strains the crystal by up to 0.4% and shifts atoms by up to 0.02 Å, which is averaged out in the structure that is given.", "Without a U, the gap in r²SCAN of a compound with moments on an open d shell can be several times too narrow."]}, "run_times": {"this_property": ["The learned potential PET-OMat, relaxations of a supercell with an antisite pair, 2 runs (112 atoms): 3.5 min (14 defect positions) and 4.1 min (11 defect positions) on 16 vCPUs.", "r²SCAN relaxation in a fixed cell, 20 runs (112 atoms, 2×2×2 k-mesh, spin-polarised): from 3.5 min (5 steps) to 12 min (23 steps) on 16 vCPUs, summing to 2.2 h.", "r²SCAN single point, 45 runs (112 atoms, spin-polarised): from 98 s (2×2×2 k-mesh) to 8.4 min (32 k-points) on 16 vCPUs, summing to 2.2 h.", "r²SCAN single point (28 atoms, 32 k-points, spin-polarised): 30 s on 4 vCPUs (AMD EPYC).", "r²SCAN relaxation in a fixed cell, unfinished (112 atoms, 2×2×2 k-mesh, spin-polarised): 5.0 h on 16 vCPUs (AMD EPYC).", "r²SCAN relaxation in a fixed cell, with its SCF unconverged, 2 runs (112 atoms, 2×2×2 k-mesh, spin-polarised, 7 steps): 1.8 to 2.7 h each on 16 vCPUs (AMD EPYC).", "r²SCAN relaxation in a fixed cell, out of memory (112 atoms, 2×2×2 k-mesh, spin-polarised): 4 s on 32 vCPUs (AMD EPYC).", "Together these used 225 vCPU-hours.", "Its runs, timed or not, include those on the perfect crystal."]}}